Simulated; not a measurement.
{"molecule": "IrClBr", "what": "How bromochloroiridium ionises, takes up an electron and breaks into ions, in the gas", "formula": "BrClIr", "about": "Each species is calculated as one molecule in vacuum, in its lowest form found. Molecules are chosen to fill series, and some have never been made.", "series": ["The ions of MClBr, in the gas", "The ions of IrClX, in the gas", "The ions of IrClₙBr, in the gas", "The ions of IrCl₂₋ₙBrₙ, in the gas", "The ions of IrClBrₙ, in the gas", "Ions by the loss of Cl from MClBr, in the gas", "Ions by the loss of Cl from IrClX, in the gas", "Ions by the loss of Cl from IrClₙBr, in the gas", "Ions by the loss of Cl from IrClBrₙ, in the gas", "Ions by the loss of Br from MClBr, in the gas", "Ions by the loss of X from IrClX, in the gas", "Ions by the loss of Br from IrClₙBr, in the gas", "Ions by the loss of Br from IrClBrₙ, in the gas"], "method": {"program": "PySCF 2.15.1, with density fitting. Our own code converges most of its orbitals, by direct minimisation, moves the atoms, and does some of its sums in a faster order.", "structures": "Relaxed in ωB97X-D3(BJ) and def2-TZVP (def2-SVP on C and H past 12 atoms), with core potentials beyond Kr, and with diffuse s and p functions for an anion. Differences of its forces gave the harmonic vibrations. Hirshfeld's charges and spins rest on spherical, spin-restricted Hartree–Fock atoms in their ground configurations, with fractional fillings.", "search": "A neutral's shapes, conformers and spins were searched with the learned potential OrbMol-v2, and then with DFT. Each ion was relaxed in its likely spins, first in def2-SVP, from the neutral's structure, from forms that the potential proposed and, with up to 8 atoms, from stretched and bent ones. It's the lowest form that any start reached, even if its bonds changed. Other isomers weren't searched for, and may lie lower.", "energies": "Differences of single points on those structures, with all electrons and scalar relativity (X2C), in x2c-TZVPPall with diffuse s, p and d functions (on H, x2c-TZVPall with a diffuse s). Each electronic state is the lowest found in ωB97X-D3(BJ), and the other methods start from it. Open shells are unrestricted, and so is a singlet where that was found to lower it. The main method is ωB97M-V, whose VV10 term is added after convergence, and B2GP-PLYP is a double hybrid. Each species has the spin that is lowest in ωB97M-V, unless all three other functionals put another lower. PBE0, and r²SCAN more so, tend to spread a hole or an extra electron too widely, which makes such ions too stable. An anion counts only if it holds its electron, in ωB97M-V and at its own structure, since the energy of one that doesn't depends on the basis.", "CCSD(T)": "On BHandHLYP's determinant of the same state, in x2c-QZVPPall with diffuse s to f functions (on H, x2c-TZVPPall with diffuse s and p). The empty orbitals are cut to the natural ones with fillings over about 10⁻⁴, and MP2 adds the rest. The valence is correlated, with the outer core of groups 1 to 12 and the filled d shell of groups 13 and 14. It isn't extrapolated to a complete basis.", "shared_terms": "Every method's value includes the same spin–orbit shift, from two-component X2C with Boettger's screening, in a split-valence basis, with 30% exact and 70% non-collinear Slater exchange, whose spin part is scaled where a transition metal's spin would otherwise change. In tests that scaling itself lowered a state by up to 0.14 eV (2% of an ionisation energy), and which states had it isn't recorded. The shift can also miss much of a degenerate level's lowering, which matters most in small radicals of heavy metals. Adiabatic values and thresholds are for 0 K, with the same unscaled zero-point energies. Vertical ones have none. An affinity is positive where the anion lies below the neutral.", "neutrals_whose_search_was_refined_in_PBE0-D3(BJ)_in_dft": ["IrBr", "IrCl"]}, "checks_against_measurements": ["On 24 measured vertical ionisation energies of transition metals' compounds (d⁰ and d¹⁰ halides and oxides, metallocenes and two carbonyls), ωB97M-V is off by a mean of 0.22 eV (2.3%), which passes the limit of 5% that was set beforehand, as do its trends. It had no case like this one, so this counts as unchecked.", "On 23 measured adiabatic ionisation energies of transition metals' compounds (small oxides, carbonyls, Cp compounds and three monofluorides), ωB97M-V is off by a mean of 0.22 eV (2.9%), which passes the limit of 5% that was set beforehand, as do its trends. It had no case like this one, so this counts as unchecked.", "On 36 measured adiabatic electron affinities of transition metals' compounds (mostly oxides and carbonyls, with only two halides), ωB97M-V is off by a mean of 0.20 eV (9.8%), which passes the limit of 12% that was set beforehand, as do its trends. It had no case like this one, so this counts as unchecked.", "On 14 measured vertical detachment energies (two thirds of them of metal halides' closed-shell anions), ωB97M-V is off by a mean of 0.13 eV (2.7%), but that is too few to judge. It gave no value for 1 more. Its mean signed error is -2.0%, and its largest is 0.22 eV. Its differences between related molecules are 17% off, and 5 of the 5 that are clearly not zero have the right sign. The other methods' mean errors are PBE0-D3(BJ) 11.1% on 14, r²SCAN-D4 15.0% on 14, B2GP-PLYP-D3(BJ) 5.4% on 14, CCSD(T) 1.2% on 14.", "On 16 measured thresholds of dissociative ionisation (of halomethanes, three hydrides and three carbonyls), ωB97M-V is off by a mean of 0.25 eV (2.1%), which passes the limit of 3% that was set beforehand, as do its trends. It had no case like this one, so this counts as unchecked.", "Vertical affinities and the other thresholds have no check of their own."], "check_of_the_search": "120 of these molecules, of up to 25 atoms, were drawn at random and calculated again from other starts, with twice the search. Of 63 main-group ones, 59 kept their ionisation energies and adiabatic affinity within 0.05 eV (about 0.5% of an ionisation energy), and in 1 a value changed by over 0.2 eV or only one search found the ion. Of 57 with a transition metal, 54 kept their ionisation energies and adiabatic affinity within 0.05 eV (about 0.5% of an ionisation energy), and in none a value changed by over 0.2 eV or only one search found the ion.", "check_in_a_second_code": "Psi4 1.11 repeated ωB97M-V's single points for 56 small molecules drawn at random, from its own first guess and with no search for the electronic state. Of 99 adiabatic ionisation energies and affinities, 88 agree within 0.02 eV (about 0.2% of an ionisation energy, or 1% of an affinity), and 9 differ by over 0.1 eV. In 8 of those Psi4's total energies are the higher, as they would be if it stopped in a higher state. The median difference is 0.3 meV. ", "doubts": ["Some of these results are doubtful; see the notes after them."], "ionisation": {"vertical_ionisation_energy": {"eV": {"ωB97M-V": 9.93, "PBE0-D3(BJ)": 9.61, "r²SCAN-D4": 9.55, "B2GP-PLYP-D3(BJ)": 9.69, "CCSD(T)": 9.81}, "agreement": "They agree on its sign, and span 0.38 eV (4% of ωB97M-V's).", "of_which_eV": {"spin–orbit": -0.01}}, "adiabatic_ionisation_energy": {"eV": {"ωB97M-V": 9.91, "PBE0-D3(BJ)": 9.59, "r²SCAN-D4": 9.54, "B2GP-PLYP-D3(BJ)": 9.68, "CCSD(T)": 9.8}, "agreement": "They agree on its sign, and span 0.37 eV (4% of ωB97M-V's).", "of_which_eV": {"zero-point": 0.0, "spin–orbit": -0.01}}, "the_ion's_relaxation_from_the_neutral's_structure_in_ωB97M-V_eV": -0.02, "the_orbital_that_is_emptied_in_ωB97M-V": {"percent_on": {"Ir 5d": 53, "Ir 6s": 40, "Cl 3p": 4}, "rms_radius_Å": 1.4, "without_that_electron_it_is_a": "quintet"}}, "attachment": {"vertical_electron_affinity": {"eV": {"ωB97M-V": 2.96, "PBE0-D3(BJ)": 2.89, "r²SCAN-D4": 2.83, "B2GP-PLYP-D3(BJ)": 3.0, "CCSD(T)": 3.01}, "agreement": "They agree on its sign, and span 0.18 eV (6% of ωB97M-V's).", "of_which_eV": {"spin–orbit": -0.02}}, "adiabatic_electron_affinity": {"eV": {"ωB97M-V": 3.11, "PBE0-D3(BJ)": 2.99, "r²SCAN-D4": 2.92, "B2GP-PLYP-D3(BJ)": 3.11, "CCSD(T)": 3.12}, "agreement": "They agree on its sign, and span 0.20 eV (6% of ωB97M-V's).", "of_which_eV": {"zero-point": 0.01, "spin–orbit": 0.04}}, "anion's_vertical_detachment_energy": {"eV": {"ωB97M-V": 3.21, "PBE0-D3(BJ)": 3.12, "r²SCAN-D4": 3.04, "B2GP-PLYP-D3(BJ)": 3.24, "CCSD(T)": 3.23}, "agreement": "They agree on its sign, and span 0.20 eV (6% of ωB97M-V's).", "of_which_eV": {"spin–orbit": 0.02}}, "the_ion's_relaxation_from_the_neutral's_structure_in_ωB97M-V_eV": -0.08, "the_extra_electron's_orbital_in_the_relaxed_anion_in_ωB97M-V": {"percent_on": {"Ir 5d": 93}, "rms_radius_Å": 1.2, "without_that_electron_it_is_a": "quartet"}}, "breaking": {"a_threshold_is": "The least energy that an electron has to bring, for two parts at rest in their lowest forms. An ion can appear later than that, since no barrier or rate of breaking is calculated, and attachment happens only at the molecule's resonances, which aren't calculated either. A negative threshold means that the step gives out energy. To break a bond into neutrals or an ion pair, an electron usually has to excite the molecule first, which can take several eV more than the energy given. Only the breaks that are listed were calculated, and another, such as one within a ligand or the loss of H2 or HX, may need less.", "breaks": [{"parts": [{"species": "IrBr", "name": "iridium monobromide", "spins": {"IrBr": "triplet", "IrBr⁺": "quartet", "IrBr⁻": "quartet"}, "in_ωB97M-V_eV": {"adiabatic ionisation energy": 8.9, "adiabatic electron affinity": 1.83}}, {"species": "Cl", "name": "chlorine atom", "spins": {"Cl": "doublet", "Cl⁺": "triplet", "Cl⁻": "singlet"}, "in_ωB97M-V_eV": {"adiabatic ionisation energy": 12.99, "adiabatic electron affinity": 3.59}}], "thresholds": [{"bond dissociation energy at 0 K": "IrClBr → IrBr + Cl", "eV": {"ωB97M-V": 3.87, "PBE0-D3(BJ)": 3.98, "r²SCAN-D4": 4.16, "B2GP-PLYP-D3(BJ)": 3.86, "CCSD(T)": 3.92}, "agreement": "They agree on its sign, and span 0.30 eV (8% of ωB97M-V's).", "of_which_eV": {"zero-point": -0.03, "spin–orbit": -0.21}}, {"dissociative ionisation": "e⁻ + IrClBr → IrBr⁺ + Cl + 2 e⁻", "eV": {"ωB97M-V": 12.77, "PBE0-D3(BJ)": 12.78, "r²SCAN-D4": 12.95, "B2GP-PLYP-D3(BJ)": 12.71, "CCSD(T)": 12.72}, "agreement": "They agree on its sign, and span 0.24 eV (2% of ωB97M-V's).", "of_which_eV": {"zero-point": -0.03, "spin–orbit": -0.13}, "dissociation_energy_of_IrClBr⁺_into_these_in_ωB97M-V_eV": 2.87}, {"dissociative ionisation": "e⁻ + IrClBr → IrBr + Cl⁺ + 2 e⁻", "eV": {"ωB97M-V": 16.86, "PBE0-D3(BJ)": 16.96, "r²SCAN-D4": 17.19, "B2GP-PLYP-D3(BJ)": 16.75, "CCSD(T)": 16.82}, "agreement": "They agree on its sign, and span 0.44 eV (3% of ωB97M-V's).", "of_which_eV": {"zero-point": -0.03, "spin–orbit": -0.19}, "dissociation_energy_of_IrClBr⁺_into_these_in_ωB97M-V_eV": 6.95}, {"dissociative attachment": "e⁻ + IrClBr → IrBr⁻ + Cl", "eV": {"ωB97M-V": 2.04, "PBE0-D3(BJ)": 2.07, "r²SCAN-D4": 2.14, "B2GP-PLYP-D3(BJ)": 1.92, "CCSD(T)": 1.86}, "agreement": "They agree on its sign, and span 0.28 eV (14% of ωB97M-V's).", "of_which_eV": {"zero-point": -0.04, "spin–orbit": -0.1}, "dissociation_energy_of_IrClBr⁻_into_these_in_ωB97M-V_eV": 5.15}, {"dissociative attachment": "e⁻ + IrClBr → IrBr + Cl⁻", "eV": {"ωB97M-V": 0.29, "PBE0-D3(BJ)": 0.46, "r²SCAN-D4": 0.59, "B2GP-PLYP-D3(BJ)": 0.35, "CCSD(T)": 0.39}, "agreement": "They agree on its sign, and span 0.30 eV (103% of ωB97M-V's).", "of_which_eV": {"zero-point": -0.03, "spin–orbit": -0.17}, "dissociation_energy_of_IrClBr⁻_into_these_in_ωB97M-V_eV": 3.4}, {"ion pair": "e⁻ + IrClBr → IrBr⁺ + Cl⁻ + e⁻", "eV": {"ωB97M-V": 9.19, "PBE0-D3(BJ)": 9.26, "r²SCAN-D4": 9.38, "B2GP-PLYP-D3(BJ)": 9.2, "CCSD(T)": 9.2}, "agreement": "They agree on its sign, and span 0.19 eV (2% of ωB97M-V's).", "of_which_eV": {"zero-point": -0.03, "spin–orbit": -0.09}}]}, {"parts": [{"species": "IrCl", "name": "iridium monochloride", "spins": {"IrCl": "triplet", "IrCl⁺": "quartet", "IrCl⁻": "quartet"}, "in_ωB97M-V_eV": {"adiabatic ionisation energy": 9.02, "adiabatic electron affinity": 1.75}}, {"species": "Br", "name": "bromine atom", "spins": {"Br": "doublet", "Br⁺": "triplet", "Br⁻": "singlet"}, "in_ωB97M-V_eV": {"adiabatic ionisation energy": 11.71, "adiabatic electron affinity": 3.23}}], "thresholds": [{"bond dissociation energy at 0 K": "IrClBr → IrCl + Br", "eV": {"ωB97M-V": 3.31, "PBE0-D3(BJ)": 3.52, "r²SCAN-D4": 3.69, "B2GP-PLYP-D3(BJ)": 3.42, "CCSD(T)": 3.45}, "agreement": "They agree on its sign, and span 0.38 eV (11% of ωB97M-V's).", "of_which_eV": {"zero-point": -0.03, "spin–orbit": -0.35}}, {"dissociative ionisation": "e⁻ + IrClBr → IrCl⁺ + Br + 2 e⁻", "eV": {"ωB97M-V": 12.34, "PBE0-D3(BJ)": 12.49, "r²SCAN-D4": 12.74, "B2GP-PLYP-D3(BJ)": 12.51, "CCSD(T)": 12.48}, "agreement": "They agree on its sign, and span 0.40 eV (3% of ωB97M-V's).", "of_which_eV": {"zero-point": -0.02, "spin–orbit": -0.38}, "dissociation_energy_of_IrClBr⁺_into_these_in_ωB97M-V_eV": 2.43}, {"dissociative ionisation": "e⁻ + IrClBr → IrCl + Br⁺ + 2 e⁻", "eV": {"ωB97M-V": 15.02, "PBE0-D3(BJ)": 15.27, "r²SCAN-D4": 15.5, "B2GP-PLYP-D3(BJ)": 15.09, "CCSD(T)": 15.12}, "agreement": "They agree on its sign, and span 0.48 eV (3% of ωB97M-V's).", "of_which_eV": {"zero-point": -0.03, "spin–orbit": -0.4}, "dissociation_energy_of_IrClBr⁺_into_these_in_ωB97M-V_eV": 5.12}, {"dissociative attachment": "e⁻ + IrClBr → IrCl⁻ + Br", "eV": {"ωB97M-V": 1.56, "PBE0-D3(BJ)": 1.68, "r²SCAN-D4": 1.74, "B2GP-PLYP-D3(BJ)": 1.55, "CCSD(T)": 1.46}, "agreement": "They agree on its sign, and span 0.28 eV (18% of ωB97M-V's).", "of_which_eV": {"zero-point": -0.03, "spin–orbit": -0.19}, "dissociation_energy_of_IrClBr⁻_into_these_in_ωB97M-V_eV": 4.67}, {"dissociative attachment": "e⁻ + IrClBr → IrCl + Br⁻", "eV": {"ωB97M-V": 0.08, "PBE0-D3(BJ)": 0.26, "r²SCAN-D4": 0.36, "B2GP-PLYP-D3(BJ)": 0.19, "CCSD(T)": 0.19}, "agreement": "They agree on its sign, and span 0.28 eV (350% of ωB97M-V's).", "of_which_eV": {"zero-point": -0.03, "spin–orbit": -0.2}, "dissociation_energy_of_IrClBr⁻_into_these_in_ωB97M-V_eV": 3.19}, {"ion pair": "e⁻ + IrClBr → IrCl⁺ + Br⁻ + e⁻", "eV": {"ωB97M-V": 9.11, "PBE0-D3(BJ)": 9.22, "r²SCAN-D4": 9.41, "B2GP-PLYP-D3(BJ)": 9.28, "CCSD(T)": 9.22}, "agreement": "They agree on its sign, and span 0.30 eV (3% of ωB97M-V's).", "of_which_eV": {"zero-point": -0.02, "spin–orbit": -0.22}}]}], "notes": ["In ωB97M-V the lowest dissociative ionisation here is e⁻ + IrClBr → IrCl⁺ + Br + 2 e⁻, at 12.34 eV. It's the lowest in the other methods too.", "In ωB97M-V the lowest dissociative attachment here is e⁻ + IrClBr → IrCl + Br⁻, at 0.08 eV. It's the lowest in the other methods too."]}, "structures": [{"species": "IrClBr", "spin": "quartet", "⟨S²⟩_in_ωB97M-V": 3.76, "spins_relaxed": ["doublet", "quartet"], "starts_relaxed": {"by the learned potential": 18, "by DFT": 10}, "in_ωB97X-D3(BJ)": {"parts": [{"part": "Ir", "count": 1, "Hirshfeld_charge_e": 0.24, "Hirshfeld_spin": 2.38}, {"part": "Cl", "count": 1, "distances_Å": {"Ir–Cl": 2.193}, "Hirshfeld_charge_e": -0.14, "Hirshfeld_spin": 0.29}, {"part": "Br", "count": 1, "distances_Å": {"Ir–Br": 2.313}, "Hirshfeld_charge_e": -0.1, "Hirshfeld_spin": 0.32}], "angles_degrees": {"Br–Ir–Cl": [180]}, "zero_point_energy_eV": 0.051, "harmonic_wavenumbers_cm⁻¹": "60 61 286 415", "atoms_Å": "Ir 0.000 0.000 0.000; Cl -1.819 0.510 1.113; Br 1.919 -0.526 -1.179"}}, {"species": "IrClBr⁺", "spin": "quintet", "⟨S²⟩_in_ωB97M-V": 6.01, "spins_relaxed": ["singlet", "triplet", "quintet"], "electronic_energies_of_other_low_spins_over_this_one_eV": {"triplet": {"ωB97M-V": 0.12, "PBE0-D3(BJ)": 0.26, "r²SCAN-D4": 0.26, "B2GP-PLYP-D3(BJ)": 0.13}, "singlet": {"ωB97M-V": 0.34, "PBE0-D3(BJ)": 0.46, "r²SCAN-D4": 0.39, "B2GP-PLYP-D3(BJ)": 0.31, "note": "This is a mixture of spins (⟨S²⟩ is 0.96 in ωB97M-V), so the pure singlet's gap may differ much."}}, "starts_relaxed": {"by the learned potential": 58, "by DFT": 21}, "in_ωB97X-D3(BJ)": {"parts": [{"part": "Ir", "count": 1, "Hirshfeld_charge_e": 0.72, "Hirshfeld_spin": 2.93}, {"part": "Cl", "count": 1, "distances_Å": {"Ir–Cl": 2.164}, "Hirshfeld_charge_e": 0.08, "Hirshfeld_spin": 0.48}, {"part": "Br", "count": 1, "distances_Å": {"Ir–Br": 2.286}, "Hirshfeld_charge_e": 0.2, "Hirshfeld_spin": 0.59}], "angles_degrees": {"Br–Ir–Cl": [170]}, "zero_point_energy_eV": 0.05, "harmonic_wavenumbers_cm⁻¹": "23 320 467", "atoms_Å": "Ir 0.000 0.000 0.000; Cl -1.722 0.686 1.117; Br 1.943 -0.355 -1.150"}}, {"species": "IrClBr⁻", "spin": "triplet", "⟨S²⟩_in_ωB97M-V": 2.01, "spins_relaxed": ["singlet", "triplet"], "electronic_energies_of_other_low_spins_over_this_one_eV": {"singlet": {"ωB97M-V": 0.4, "PBE0-D3(BJ)": 0.39, "r²SCAN-D4": 0.43, "B2GP-PLYP-D3(BJ)": 0.43, "note": "This is a mixture of spins (⟨S²⟩ is 1.00 in ωB97M-V), so the pure singlet's gap may differ much. It's probably about twice as large."}}, "starts_relaxed": {"by the learned potential": 40, "by DFT": 14}, "in_ωB97X-D3(BJ)": {"parts": [{"part": "Ir", "count": 1, "Hirshfeld_charge_e": -0.22, "Hirshfeld_spin": 1.78}, {"part": "Cl", "count": 1, "distances_Å": {"Ir–Cl": 2.273}, "Hirshfeld_charge_e": -0.39, "Hirshfeld_spin": 0.11}, {"part": "Br", "count": 1, "distances_Å": {"Ir–Br": 2.399}, "Hirshfeld_charge_e": -0.4, "Hirshfeld_spin": 0.11}], "angles_degrees": {"Br–Ir–Cl": [180]}, "zero_point_energy_eV": 0.045, "harmonic_wavenumbers_cm⁻¹": "78 78 231 335", "atoms_Å": "Ir 0.000 0.000 0.000; Cl -1.908 0.510 1.126; Br 2.009 -0.541 -1.194"}}], "notes_on_the_results": {"doubts": ["The spin–orbit shift, which is only rough for a transition metal's ions, is 0.40 eV for e⁻ + IrClBr → IrCl + Br⁺ + 2 e⁻ (and over 0.3 eV for 2 more thresholds).", "The triplet of IrClBr⁺ lies too close to its quintet to be sure of its spin.", "The doublet of IrBr⁻ lies too close to its quartet to be sure of its spin.", "The doublet of IrCl⁻ lies too close to its quartet to be sure of its spin."]}, "run_times": ["search over shapes, conformers and spins, with the learned potential OrbMol-v2 (3 atoms): 10 s on 4 vCPUs (AMD EPYC).", "ωB97X-D3(BJ) relaxations of a neutral species, with its vibrations, and its single points in four functionals and with spin–orbit coupling, and its ions at that structure, its Hartree–Fock orbitals and its dipole in small fields, in PySCF, 5 runs (1 to 3 atoms): 18 to 1,085 s each on 4 vCPUs (AMD EPYC, Intel Xeon).", "CCSD(T) in a quadruple-zeta basis, in PySCF, 12 runs (2 to 3 atoms): 127 to 732 s each on 8 vCPUs (AMD EPYC, Intel Xeon).", "search over the ions' shapes, conformers and spins, with the learned potential OrbMol-v2 (3 atoms): 29 s on 4 vCPUs (AMD EPYC).", "ωB97X-D3(BJ) relaxations of a cation, with its vibrations, and its single points in four functionals and with spin–orbit coupling, in PySCF, 5 runs (1 to 3 atoms): 14 to 1,028 s each on 4 vCPUs (AMD EPYC, Intel Xeon).", "ωB97X-D3(BJ) relaxations of an anion, with its vibrations, and its single points in four functionals and with spin–orbit coupling, in PySCF, 5 runs (1 to 3 atoms): 13 to 1,134 s each on 4 vCPUs (AMD EPYC).", "CCSD(T) in a quadruple-zeta basis, in PySCF, 6 runs (1 atoms): 6 to 16 s each on 4 vCPUs (AMD EPYC)."]}